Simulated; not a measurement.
{"material": "amorphous SiO₂/largely crystalline HfO₂ with an oxide layer of Ga, at 10.9×10¹⁴ cations/cm²", "family": "thinner and thicker dipole layers between amorphous silica and largely crystalline hafnia", "design": {"dopant": "Ga", "codopant": null, "share": 50, "cations": 12}, "added_cations_1e14_per_cm2": {"Ga": 10.88}, "method": "Learned potentials made this structure. NEP89 quenched the two films, and PET-MAD relaxed them, and then, with every mass set to 25 u, melted the middle of the stack at 5000 K, held it at 3200 K for 4.5 ps, cooled it to 1400 K in 9 ps and then to 100 K, and relaxed it. r²SCAN at 500 eV (PAW, Γ point, dipole correction) then relaxed it for up to 12 steps, towards 0.12 eV/Å. Atoms tagged 0 stayed where the potentials put them, and those tagged 2 moved as one body. The undoped stacks' and crystalline oxides' values were calculated beforehand in the DFT code, with the same PAW files. A threshold shift is the vacuum step of a blank, which is the same stack with a layer of HfO₂, less this stack's. The blank's layer has as many cations as this one. What HSE06 adds to the blank is taken from a blank with eight. No cell was tested for whether bonds still join the silica to the hafnia.", "check_against_measurements": "At this dose the method failed its check. With La, Al and Y, mean shifts from the blank were 0.37 V off, where predicting no shift gives 0.29, though the three came out in the measured order. From the stack with no layer, which wasn't the check's zero, they were 0.20 V off. The measured values were interpolated or scaled from other doses, and the other elements and quantities are unchecked at this one. No measured shift was compared for Ga.", "limits": "There is no silicon channel, gate metal or fixed charge, and the layer was put at the interface by hand. The potentials have no explicit long-range electrostatics. PET-MAD's energies favour large dipoles more than r²SCAN's do, so it probably exaggerates differences between layers. The slab's free faces can set its gap. The melt's height is fixed by an assumed volume for each oxide, which the added thickness mostly repeats.", "note": "This is one small glass. Its step scatters from glass to glass by 0.6 to 1.2 V, depending on the layer, so only the mean of many is a prediction. A state's shares are as the DFT code divides it among the atoms, and another division would give other shares.", "zero_of_the_shifts": "The blank only adds HfO₂ to HfO₂, which should shift nothing, yet its vacuum step lies 0.41 ± 0.05 V from that of the stack with no layer, for an unknown cause. So the zero of these shifts is unsure by about that much, and those from the blank were mostly more negative than the measured ones.", "threshold_shift_of_all_cells_V": {"mean": 0.132, "standard_error": 0.076, "cells": 128, "mean_from_the_stack_with_no_layer": 0.542}, "r2SCAN": {"vacuum_step_hafnia_less_silica_eV": -1.23, "slab_gap_eV": 3.635, "highest_filled_state_shares": {"O": 0.94, "Si": 0.0, "Hf": 0.01, "Ga": 0.06}, "lowest_empty_state_shares": {"O": 0.58, "Si": 0.03, "Hf": 0.03, "Ga": 0.36}, "threshold_shift_V": 0.485, "largest_force_left_eV_per_angstrom": 0.063, "dopants": {"Ga": {"effective_coordination_number": 4.13, "oxygen_bond_angstrom": 1.87, "share_of_its_oxygens_on_Si": 0.3, "share_of_its_oxygens_on_Hf": 0.37}}, "Si_O_Si_bridges": 44, "oxygens_on_one_Si": 8, "O_O_bonds": 0}, "structure_from_the_learned_potentials": {"cell_angstrom": [10.5, 10.5, 30.0], "elements": "O O O Si O Si O Si O O O Si Si O Si O Si O O Si O O O Si Si O O O Si Si O Si O Si O Si O Si O Si O O Si O Si O O O O Si O O O O O O O O O O Si O Si O Si O O O O O Si O Hf Hf O Hf O O O O O O Hf O Hf Hf O Hf O Hf O O O O O Hf Hf Hf O O Hf O Hf O O O O Hf Hf O O O Hf O O O Hf O O Hf O O O Hf O O O O O O Hf O Hf O O O Hf O O Hf O O Hf O Ga Ga O O O Ga O O Ga O Ga O Ga O Ga O O O Ga O O O O Ga Ga Ga O O Ga O", "tags": "111010011010001111101001000000111001010101100100101101010011110010001110222112122122121111221112111212121121212122121122212221212111212212121221111111111111111111111111111111", "positions_angstrom": [[2.619, 5.843, 10.221], [5.092, 0.152, 14.79], [4.535, 0.722, 10.079], [3.048, 6.274, 8.707], [6.124, 6.368, 10.328], [3.704, 4.766, 6.242], [3.866, 1.414, 7.752], [3.13, 1.193, 10.724], [9.602, 8.717, 12.743], [5.513, 8.206, 5.627], [6.227, 5.352, 12.8], [8.765, 9.824, 6.56], [5.03, 0.634, 8.569], [2.208, 0.648, 5.803], [9.419, 9.01, 14.317], [6.038, 0.087, 12.232], [5.672, 7.489, 9.223], [8.099, 9.802, 10.964], [8.282, 1.812, 10.158], [8.962, 6.721, 6.751], [4.312, 7.004, 12.037], [8.94, 5.704, 8.031], [10.147, 10.12, 5.715], [3.154, 5.872, 11.754], [7.987, 1.631, 8.546], [7.657, 6.452, 5.78], [0.04, 3.918, 9.188], [5.44, 9.821, 7.678], [5.764, 9.775, 6.071], [8.961, 4.293, 8.827], [3.355, 1.347, 12.313], [6.636, 9.37, 11.425], [0.295, 1.375, 9.313], [3.611, 1.467, 6.152], [2.461, 5.691, 5.639], [5.904, 6.686, 11.916], [8.666, 0.412, 7.75], [10.0, 2.228, 12.704], [1.766, 6.825, 7.886], [0.892, 10.357, 9.342], [6.324, 6.992, 7.824], [8.142, 4.359, 10.234], [5.364, 3.987, 12.529], [6.371, 1.542, 8.619], [6.106, 6.777, 6.219], [10.012, 0.666, 12.292], [8.414, 3.063, 7.897], [5.112, 5.533, 5.816], [2.206, 10.435, 10.268], [1.471, 6.856, 6.277], [5.98, 8.889, 9.998], [10.441, 9.394, 10.229], [4.819, 0.511, 5.475], [5.219, 3.059, 13.899], [8.879, 8.308, 7.156], [6.158, 3.064, 11.457], [3.632, 4.993, 7.862], [3.628, 3.132, 5.829], [2.056, 6.211, 12.86], [0.436, 2.966, 11.616], [9.58, 9.792, 11.535], [6.696, 8.012, 12.367], [1.202, 9.896, 6.222], [1.726, 8.403, 5.742], [7.748, 3.028, 11.096], [1.096, 9.805, 7.826], [4.09, 7.516, 8.905], [7.354, 10.024, 5.743], [8.512, 2.879, 12.526], [2.435, 2.554, 10.09], [0.81, 2.756, 10.032], [10.402, 6.494, 6.009], [4.121, 9.36, 24.091], [9.378, 9.355, 24.103], [5.267, 0.607, 24.525], [3.148, 9.328, 20.375], [4.311, 4.021, 20.391], [0.341, 2.355, 22.706], [2.665, 8.347, 15.262], [5.593, 5.859, 22.706], [5.264, 4.109, 24.52], [1.754, 7.456, 20.698], [4.117, 5.856, 24.09], [8.123, 2.355, 22.52], [5.778, 0.464, 19.131], [1.458, 0.607, 22.988], [6.971, 4.154, 20.822], [0.39, 7.742, 19.159], [2.923, 0.019, 16.606], [8.453, 5.868, 20.42], [0.344, 9.356, 22.708], [8.119, 5.858, 22.519], [1.918, 2.147, 18.796], [9.825, 2.346, 18.937], [4.463, 2.03, 18.584], [1.453, 7.605, 22.984], [5.851, 4.298, 19.041], [3.195, 2.261, 20.409], [9.48, 7.628, 20.687], [2.827, 0.611, 24.463], [0.394, 0.59, 19.198], [0.02, 7.601, 24.518], [3.17, 5.782, 20.256], [5.263, 7.607, 24.521], [10.001, 5.873, 18.915], [6.965, 0.64, 20.806], [8.082, 0.607, 24.481], [5.762, 7.632, 19.194], [4.118, 2.356, 24.093], [4.291, 0.564, 20.655], [2.866, 5.853, 22.501], [1.729, 0.625, 20.856], [1.455, 4.105, 22.986], [2.872, 9.368, 22.503], [4.552, 9.335, 18.838], [5.598, 9.36, 22.711], [8.419, 2.392, 20.447], [6.944, 7.599, 20.873], [2.824, 4.108, 24.459], [9.375, 2.352, 24.102], [0.338, 5.854, 22.702], [7.119, 5.92, 18.89], [8.078, 7.607, 24.476], [6.709, 4.107, 23.002], [0.02, 4.104, 24.52], [7.044, 9.284, 18.934], [2.871, 2.354, 22.502], [6.48, 0.706, 17.076], [2.824, 7.609, 24.453], [9.48, 0.627, 20.719], [8.364, 9.37, 20.446], [9.741, 9.393, 18.951], [9.373, 5.853, 24.102], [5.684, 8.561, 16.304], [8.077, 4.106, 24.476], [8.127, 9.364, 22.52], [0.467, 4.057, 19.117], [0.025, 0.604, 24.523], [0.505, 7.836, 17.095], [6.713, 0.608, 23.005], [4.263, 7.56, 20.597], [5.598, 2.357, 22.712], [6.708, 7.608, 23.003], [1.762, 4.067, 20.77], [10.041, 6.572, 16.053], [6.674, 9.975, 15.712], [4.631, 5.927, 18.737], [8.929, 5.155, 15.978], [8.702, 2.272, 16.127], [4.698, 3.938, 15.528], [3.172, 3.139, 16.241], [3.902, 4.427, 12.016], [1.322, 9.411, 16.416], [10.404, 2.362, 14.309], [4.87, 1.022, 13.219], [1.768, 9.393, 18.912], [7.148, 2.4, 17.004], [7.077, 2.496, 18.879], [9.875, 3.69, 15.741], [3.72, 5.512, 15.526], [9.033, 7.698, 15.071], [0.253, 9.837, 14.83], [3.061, 1.702, 17.351], [0.353, 0.477, 17.067], [5.983, 3.822, 16.85], [8.314, 10.206, 14.841], [9.516, 4.122, 20.66], [2.208, 4.789, 16.676], [2.522, 6.635, 14.562], [4.121, 9.337, 15.78], [1.143, 5.784, 15.459], [0.67, 3.726, 17.042], [9.834, 0.883, 15.586], [2.101, 5.381, 18.509]]}, "structure_after_r2SCAN": {"cell_angstrom": [10.5, 10.5, 30.0], "elements": "O O O Si O Si O Si O O O Si Si O Si O Si O O Si O O O Si Si O O O Si Si O Si O Si O Si O Si O Si O O Si O Si O O O O Si O O O O O O O O O O Si O Si O Si O O O O O Si O Hf Hf O Hf O O O O O O Hf O Hf Hf O Hf O Hf O O O O O Hf Hf Hf O O Hf O Hf O O O O Hf Hf O O O Hf O O O Hf O O Hf O O O Hf O O O O O O Hf O Hf O O O Hf O O Hf O O Hf O Ga Ga O O O Ga O O Ga O Ga O Ga O Ga O O O Ga O O O O Ga Ga Ga O O Ga O", "tags": "111010011010001111101001000000111001010101100100101101010011110010001110222112122122121111221112111212121121212122121122212221212111212212121221111111111111111111111111111111", "positions_angstrom": [[2.609, 5.773, 10.18], [4.85, -0.288, 14.559], [4.493, 0.699, 10.067], [3.048, 6.274, 8.707], [6.072, 6.331, 10.354], [3.704, 4.766, 6.242], [3.866, 1.414, 7.752], [3.073, 1.158, 10.692], [9.557, 8.297, 12.411], [5.513, 8.206, 5.627], [6.157, 5.243, 12.804], [8.765, 9.824, 6.56], [5.03, 0.634, 8.569], [2.208, 0.648, 5.803], [9.301, 8.352, 14.0], [6.123, 0.1, 12.184], [5.658, 7.45, 9.232], [8.041, 9.607, 10.826], [8.297, 1.746, 10.147], [8.962, 6.721, 6.751], [4.206, 6.852, 12.085], [8.94, 5.704, 8.031], [10.147, 10.12, 5.715], [3.106, 5.688, 11.711], [7.987, 1.631, 8.546], [7.657, 6.452, 5.78], [0.04, 3.918, 9.188], [5.44, 9.821, 7.678], [5.764, 9.775, 6.071], [8.961, 4.293, 8.827], [3.278, 1.255, 12.282], [6.588, 9.303, 11.402], [0.254, 1.336, 9.268], [3.611, 1.467, 6.152], [2.461, 5.691, 5.639], [5.808, 6.598, 11.951], [8.666, 0.412, 7.75], [9.938, 1.89, 12.625], [1.766, 6.825, 7.886], [0.856, 10.325, 9.318], [6.324, 6.992, 7.824], [8.176, 4.306, 10.261], [5.35, 3.85, 12.488], [6.371, 1.542, 8.619], [6.106, 6.777, 6.219], [9.946, 0.348, 12.167], [8.414, 3.063, 7.897], [5.112, 5.533, 5.816], [2.144, 10.398, 10.273], [1.471, 6.856, 6.277], [5.867, 8.856, 10.014], [10.41, 9.251, 10.05], [4.819, 0.511, 5.475], [5.157, 2.805, 13.779], [8.879, 8.308, 7.156], [6.182, 3.002, 11.4], [3.632, 4.993, 7.862], [3.628, 3.132, 5.829], [1.928, 5.834, 12.764], [0.382, 2.718, 11.605], [9.529, 9.51, 11.36], [6.556, 7.969, 12.395], [1.202, 9.896, 6.222], [1.726, 8.403, 5.742], [7.772, 2.954, 11.094], [1.096, 9.805, 7.826], [4.09, 7.516, 8.905], [7.354, 10.024, 5.743], [8.502, 2.668, 12.524], [2.392, 2.522, 10.058], [0.766, 2.7, 10.009], [10.402, 6.494, 6.009], [3.834, 8.384, 23.867], [9.091, 8.379, 23.879], [4.981, -0.37, 24.301], [2.861, 8.368, 20.11], [4.01, 3.073, 20.248], [0.055, 1.378, 22.482], [2.392, 7.664, 15.208], [5.307, 4.882, 22.482], [4.977, 3.133, 24.296], [1.468, 6.552, 20.477], [3.83, 4.88, 23.866], [7.837, 1.379, 22.296], [5.517, -0.533, 18.857], [1.172, -0.37, 22.764], [6.683, 3.16, 20.624], [0.111, 6.754, 18.91], [2.693, -0.651, 16.41], [8.162, 4.914, 20.2], [0.058, 8.38, 22.484], [7.832, 4.882, 22.295], [1.675, 1.271, 18.596], [9.577, 1.41, 18.753], [4.269, 1.196, 18.4], [1.167, 6.629, 22.76], [5.541, 3.286, 18.888], [2.939, 1.311, 20.209], [9.205, 6.666, 20.452], [2.541, -0.365, 24.239], [0.12, -0.347, 18.996], [-0.266, 6.625, 24.294], [2.884, 4.846, 20.076], [4.977, 6.631, 24.297], [9.666, 4.92, 18.699], [6.676, -0.336, 20.548], [7.795, -0.369, 24.257], [5.48, 6.632, 19.022], [3.832, 1.38, 23.869], [4.015, -0.407, 20.36], [2.58, 4.877, 22.277], [1.468, -0.36, 20.615], [1.168, 3.128, 22.762], [2.586, 8.391, 22.279], [4.287, 8.337, 18.575], [5.312, 8.383, 22.487], [8.15, 1.432, 20.235], [6.672, 6.631, 20.668], [2.538, 3.132, 24.235], [9.089, 1.376, 23.878], [0.052, 4.878, 22.478], [6.808, 4.941, 18.702], [7.792, 6.631, 24.252], [6.422, 3.131, 22.778], [-0.266, 3.127, 24.296], [6.771, 8.279, 18.697], [2.585, 1.378, 22.278], [6.292, -0.218, 16.842], [2.538, 6.632, 24.229], [9.202, -0.33, 20.512], [8.093, 8.408, 20.218], [9.498, 8.445, 18.764], [9.086, 4.877, 23.878], [5.39, 7.853, 15.639], [7.791, 3.13, 24.252], [7.841, 8.388, 22.296], [0.177, 3.137, 18.943], [-0.262, -0.372, 24.299], [0.146, 7.01, 16.846], [6.427, -0.368, 22.781], [3.984, 6.616, 20.409], [5.311, 1.381, 22.488], [6.422, 6.632, 22.779], [1.477, 3.129, 20.566], [9.76, 5.828, 15.699], [6.437, 9.274, 15.27], [4.33, 4.937, 18.566], [8.63, 4.439, 15.746], [8.456, 1.486, 15.914], [4.496, 3.382, 15.462], [2.982, 2.479, 16.106], [3.904, 4.265, 11.923], [1.094, 8.616, 16.321], [10.295, 1.799, 14.234], [4.791, 0.837, 13.134], [1.521, 8.438, 18.583], [6.896, 1.502, 16.799], [6.852, 1.561, 18.657], [9.581, 2.968, 15.603], [3.476, 4.901, 15.515], [8.959, 6.917, 14.52], [0.095, 9.143, 14.639], [2.848, 0.996, 17.15], [0.062, -0.365, 16.907], [5.768, 2.963, 16.711], [8.154, 9.478, 14.565], [9.229, 3.173, 20.467], [1.9, 4.033, 16.52], [2.286, 5.967, 14.518], [3.849, 8.782, 15.432], [0.89, 4.98, 15.235], [0.397, 2.913, 16.878], [9.671, 0.161, 15.377], [1.747, 4.617, 18.355]]}, "run_times": ["melt and quench of 2 cells with the learned potential PET-MAD, 64 runs (174 atoms): 2,351 to 6,699 s each on 4 vCPUs (AMD EPYC, Intel Xeon).", "r²SCAN relaxation, 128 runs (174 atoms): 99 to 1,350 s each on 16 vCPUs (AMD EPYC, Intel Xeon).", "HSE06 single point, 4 runs (174 atoms): 418 to 975 s each on 16 vCPUs (AMD EPYC, Intel Xeon)."]}